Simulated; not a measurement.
{"material": "amorphous Zn₆₁Sn₃₂Al₇ oxide", "nominal_atomic_percent": {"Al": 2.97, "O": 57.54, "Sn": 13.59, "Zn": 25.9}, "how_its_cells_were_made": "The learned potential PET-MAD-S 1.6 cooled 6 melts of about 100 atoms (starting temperature 3300 to 3600 K) at 72 to 79 K/ps, with its pressure corrected to DFT's, to 45% of their starting temperature, and then to 300 K in a few ps. VASP, in r²SCAN+rVV10 without spin, then relaxed each glass's atoms and volume at 0 K. Springs kept the hot anions from pairing. So fast a quench leaves more disorder than a real glass has, and the composition may really crystallise or unmix.", "cell": "Number 1 of 6. One cell's values scatter about the glass's.", "atoms_in_the_cell": {"Al": 2, "O": 57, "Sn": 14, "Zn": 26}, "structure": {"method": "A learned potential's quench, last relaxed in r²SCAN+rVV10 by our DFT code.", "cubic_cell_side_angstrom": 10.503, "positions_angstrom": {"Al": [[1.35, 10.24, 1.93], [7.72, 10.48, 5.19]], "O": [[3.75, 8.66, 10.2], [2.26, 8.63, 2.44], [7.78, 6.7, 3.23], [2.66, 0.92, 1.34], [5.96, 5.22, 7.75], [4.04, 10.17, 7.69], [6.89, 1.54, 5.57], [0.83, 4.14, 7.01], [3.01, 4.83, 8.81], [5.54, 0.11, 0.49], [9.21, 8.67, 9.05], [3.31, 8.83, 5.1], [1.07, 1.45, 6.51], [5.31, 2.74, 7.75], [6.25, 5.15, 2.08], [0.24, 6.67, 3.3], [0.28, 3.66, 9.89], [4.56, 6.05, 0.26], [1.87, 6.22, 5.26], [2.19, 1.91, 8.95], [2.5, 3.8, 1.13], [7.8, 3.2, 10.07], [8.84, 2.76, 7.4], [4.17, 3.22, 3.1], [8.03, 0.37, 0.96], [0.18, 8.87, 4.98], [5.32, 0.31, 3.29], [8.44, 5.65, 7.99], [0.07, 1.05, 1.46], [9.21, 6.1, 0.51], [5.63, 6.95, 5.52], [4.14, 1.56, 5.38], [8.7, 7.49, 5.94], [9.95, 8.91, 2.04], [7.15, 8.36, 0.61], [8.89, 10.19, 6.52], [6.95, 2.28, 2.31], [5.11, 8.17, 2.46], [9.11, 4.59, 4.99], [1.75, 6.82, 0.28], [1.33, 9.2, 7.74], [0.38, 6.72, 7.69], [1.12, 9.55, 0.19], [9.98, 0.93, 9.1], [9.31, 3.77, 2.4], [7.71, 9.43, 3.74], [3.41, 4.33, 6.03], [6.38, 3.94, 4.73], [1.72, 0.41, 3.63], [6.12, 9.74, 6.02], [6.68, 0.58, 8.72], [9.06, 1.2, 4.37], [6.02, 7.93, 8.12], [3.64, 6.0, 2.8], [4.96, 2.96, 0.09], [1.56, 3.44, 4.03], [3.42, 7.19, 7.65]], "Sn": [[3.57, 7.47, 1.31], [6.62, 1.81, 0.31], [5.69, 2.2, 3.92], [4.6, 8.46, 6.6], [2.21, 5.63, 7.14], [4.47, 4.4, 1.45], [5.46, 0.93, 6.99], [9.15, 7.99, 3.78], [9.7, 10.08, 0.12], [7.09, 6.7, 6.91], [0.29, 2.58, 8.15], [1.78, 7.86, 4.22], [10.07, 8.64, 7.11], [6.46, 9.62, 2.07]], "Zn": [[0.29, 0.59, 4.91], [9.23, 4.1, 0.52], [9.51, 6.7, 9.25], [1.38, 2.16, 0.32], [2.22, 0.35, 7.72], [3.6, 10.5, 4.14], [5.28, 4.13, 6.29], [2.97, 4.84, 4.16], [1.72, 4.96, 10.3], [2.42, 2.34, 2.7], [0.17, 7.19, 1.34], [9.81, 5.33, 6.58], [7.37, 6.55, 1.21], [5.71, 6.65, 3.56], [7.74, 4.62, 3.36], [4.65, 6.21, 8.88], [7.37, 3.92, 8.36], [8.53, 2.82, 5.45], [8.41, 0.89, 7.99], [0.06, 4.6, 3.66], [6.44, 9.24, 9.52], [9.01, 1.78, 2.47], [2.38, 2.66, 5.69], [3.68, 10.49, 0.12], [1.98, 8.32, 9.34], [3.82, 3.05, 8.98]]}}, "density": {"method": "The volume that VASP's r²SCAN+rVV10 gave after the learned potential's quench.", "known_error": "It was 4% from the measured density (root mean square) in 45 oxide glasses and dense films.", "g_per_cm3": 6.2}, "thermal_conductivity": {"method": "Calculated by the harmonic theory of Allen and Feldman, in r²SCAN+rVV10 without spin, by our plane-wave PAW DFT code. That relaxed the cell's atoms again at its volume, to 0.003 eV/Å, and found its force constants by perturbation theory, at 500 eV and Γ. They were interpolated to 4×4×4 wavevectors, with the long-ranged forces of the Born charges. A mode's diffusivity sums its couplings to the others by the heat flux, and we gave that sum's delta function a Gaussian's standard deviation of 1 meV, which is four spacings of the lower half of the modes. The modes have Bose–Einstein statistics, and the structure is frozen at every temperature. Anharmonicity, the long free paths of sound waves, any electrons' heat and a film's interfaces are left out.", "known_error": "It usually reads low, and it failed its check on films. For about 55 bulk oxide glasses at room temperature, it gave a median 0.8 of the measured value, and 0.65 to 1.1 for eight in ten. About a quarter of those were measured as diffusivities, which we multiplied by our own heat capacities. For 19 oxide and nitride films the median was 0.8 too, but that range was 0.5 to 1.6, and it predicted the changes between one laboratory's films no better than assuming none. In–Zn and In–Ga–Zn oxides read 0.45 to 0.75, and no oxide of Hf or Zr could be checked. Other temperatures are nearly unchecked, and the cold values can be much lower still, as Si₃N₄'s was at 100 K.", "at_300_k_w_per_m_k": 0.842, "along_x_y_and_z_at_300_k_w_per_m_k": [0.821, 0.893, 0.813], "by_temperature_w_per_m_k": {"100 K": 0.471, "150 K": 0.622, "200 K": 0.724, "250 K": 0.794, "300 K": 0.842, "400 K": 0.901, "500 K": 0.933, "600 K": 0.951}}, "dielectric_response": {"method": "Perturbation theory in r²SCAN+rVV10 by our DFT code, on a shifted 2×2×2 mesh, with the ions' part from the harmonic modes at Γ. One soft mode can dominate that part in a cell.", "known_error": "These weren't themselves checked against measurements. In 356 oxide cells both constants were a median 2% above those of a method in VASP, whose static constant erred by about 25% against measured oxides. That one was 1.6 to 1.8 times too high for five of nine films with much La or Zr, and only 0.4 to 0.6 of the four highest measured constants, those of Nb₂O₅, SrTa₂O₆, LaLuO₃ and a bismuth borate.", "electronic_dielectric_constant": 4.3, "static_dielectric_constant": 15.0, "mean_born_charges_e": {"Al": 3.01, "O": -2.1, "Sn": 4.06, "Zn": 2.18}}, "run_times": ["r²SCAN+rVV10 relaxation, perturbation theory with a field and Allen–Feldman sums in our DFT code (99 atoms): 578 s on 16 vCPUs (AMD EPYC)."]}